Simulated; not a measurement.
{"formula": "Pd3Cu5", "space_group": "Cmmm", "property": "optical response and colour of a metal", "method": {"name": "r²SCAN", "program": "dft", "known_error": "In our tests on 21 metals, its reflectance near 633 nm missed the measured one by 4 percentage points in the median, but by 19 to 28 in copper, TiN and AuAl₂, and in an earlier test by 38 in VN."}, "notes": ["The spectrum is that of independent particles, without local fields or spin–orbit coupling. The free electrons' damping isn't calculated, but taken as 0.1 eV. The transitions between bands are smeared by 0.1 eV, and their lifetimes, which would smooth peaks and dips, are left out.", "A reflectance is a flat surface's at normal incidence, and the colour is that of its mirror reflection in daylight. They and ε are means over polarisations. The film is free-standing and has that mean ε, and the sunlight is AM1.5G. The sphere is far smaller than the wavelength, and a value for a range is a mean over photon energy.", "r²SCAN puts the filled d bands of Cu too high, so any transitions from them begin too low, in a true metal by some tenths of an eV.", "The lowest plasmon is taken as the first energy at which ε₁ rises through zero with an ε₂ under 2, or under 5 if that zero is sharp."], "values": {"unscreened_plasma_energy_of_free_electrons_eV": 6.39, "least_unscreened_plasma_energy_over_polarisations_eV": 6.22, "polarisation_of_plasmon_and_onset": "none, as they are those of the mean ε", "lowest_plasmon_eV": null, "interband_onset_eV": null, "reflectance_percent": {"450 nm": 55, "550 nm": 61, "633 nm": 64, "650 nm": 65}, "permittivity_at_633_nm": {"ε1": -9.5, "ε2": 18}, "interband_ε2": {"0.5 eV": 16, "0.75 eV": 16, "1 eV": 23, "1.25 eV": 22, "1.5 eV": 21, "2 eV": 17, "3 eV": 10, "5 eV": 6.0}, "plasmonic_quality_−ε1/ε2_at_633_nm": 0.53, "colour_CIELAB": {"L*": 82, "a*": 1, "b*": 6, "C*": 6}, "sunlight_absorbed_by_an_opaque_piece_percent": 34, "daylight_through_a_10_nm_film_percent": 28, "width_of_hyperbolic_range_eV": 0.0, "absorption_of_a_small_sphere_in_water_um2_per_um3": {"400 to 700 nm": 20, "700 to 1350 nm": 5.3}, "mean_interband_ε2_from_800_to_2500_nm": 20}, "structure": {"cell": {"a": 7.022, "b": 7.67, "c": 3.82}, "sites": [["Pd", "2a", 0, 0, 0], ["Pd", "4j", 0, 0.2601, 0.5], ["Cu", "2b", 0.5, 0, 0], ["Cu", "4e", 0.25, 0.25, 0], ["Cu", "4h", 0.2484, 0, 0.5]], "relaxed_in": "r²SCAN", "starting_structure": "a calculated one, made by putting other elements into a structure from the Materials Project or the Crystallography Open Database and relaxing it with the learned potential PET-OMat"}, "ground_state": {"method": "r²SCAN", "program": "dft", "energy_above_hull_meV_per_atom": 11, "magnetic_order": "none"}, "notes_on_the_results": {"notes": ["The free electrons' plasma energy is 6.39 eV (6.5 along a, 6.2 along b and 6.5 along c). The mean ε₁ first rises through zero at 7.53 eV, but with an ε₂ of 2.5 that is too damped to count as a plasmon. With such a loss a zero counts only if its width is under a fifth of its energy, and this one's is 3.85 eV. The mean ε has no plasmon up to 24 eV.", "Up to 8 eV, the mean ε₂ of the transitions between bands has a local peak of 23 at 1.1 eV. It is already over 1 at 0.3 eV, the lowest energy that is looked at, so no onset is given.", "The absorption of a small sphere of it in water has no strong, clear peak between 0.5 and 5 eV, but rises to 78 μm² per μm³ by 5 eV. The sphere's plasmon needs ε₁ near −3.5 and a small ε₂.", "From 7.45 eV to 7.62 eV, ε₁ is negative for one polarisation and positive for another. But to count as hyperbolic it has to be larger in size than ε₂ in both, and no such range is 0.05 eV wide. Within that stretch it comes nearest at 7.53 eV, where ε is 0.15 + 2.5i along a, −0.14 + 2.5i along b and −0.03 + 2.7i along c."]}, "run_times": {"this_property": ["r²SCAN single point with independent-particle optics (8 atoms, 588 k-points, 48 empty bands): 45 min on 4 vCPUs (AMD EPYC)."]}}